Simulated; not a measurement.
{"formula": "La5Ru3In2", "space_group": "I2_13", "property": "optical response and colour of a metal", "method": {"name": "r²SCAN", "program": "dft", "known_error": "In our tests on 21 metals, its reflectance near 633 nm missed the measured one by 4 percentage points in the median, but by 19 to 28 in copper, TiN and AuAl₂, and in an earlier test by 38 in VN."}, "notes": ["The spectrum is that of independent particles, without local fields or spin–orbit coupling. The free electrons' damping isn't calculated, but taken as 0.1 eV. The transitions between bands are smeared by 0.1 eV, and their lifetimes, which would smooth peaks and dips, are left out.", "A reflectance is a flat surface's at normal incidence, and the colour is that of its mirror reflection in daylight. They and ε are means over polarisations. The film is free-standing and has that mean ε, and the sunlight is AM1.5G. The sphere is far smaller than the wavelength, and a value for a range is a mean over photon energy.", "r²SCAN misplaces the f levels of La, so the transitions from or to them are unreliable.", "The lowest plasmon is taken as the first energy at which ε₁ rises through zero with an ε₂ under 2, or under 5 if that zero is sharp. The strongest peak of energy loss can lie far higher. Over 8 eV ε₁ often grazes zero, so the plasmon can be many eV wide, and another zero could have counted. Its energy hasn't been tested against measurement."], "values": {"unscreened_plasma_energy_of_free_electrons_eV": 1.58, "lowest_plasmon_eV": 11.09, "interband_onset_eV": null, "reflectance_percent": {"450 nm": 54, "550 nm": 55, "633 nm": 54, "650 nm": 53}, "permittivity_at_633_nm": {"ε1": 6.3, "ε2": 25}, "interband_ε2": {"0.5 eV": 65, "0.75 eV": 37, "1 eV": 27, "1.25 eV": 27, "1.5 eV": 27, "2 eV": 25, "3 eV": 16, "5 eV": 7.5}, "colour_CIELAB": {"L*": 79, "a*": -1, "b*": 1, "C*": 1}, "sunlight_absorbed_by_an_opaque_piece_percent": 44, "daylight_through_a_10_nm_film_percent": 18, "absorption_of_a_small_sphere_in_water_um2_per_um3": {"400 to 700 nm": 12, "700 to 1350 nm": 4.5}, "mean_interband_ε2_from_800_to_2500_nm": 34}, "structure": {"cell": {"a": 10.131}, "sites": [["La", "8a", 0.1006, 0.1006, 0.1006], ["La", "12b", 0.4372, 0, 0.25], ["Ru", "12b", 0.8839, 0, 0.25], ["In", "8a", 0.293, 0.293, 0.293]], "relaxed_in": "r²SCAN", "starting_structure": "a guess, made by putting other elements into another crystal's structure, and relaxing or resizing it with learned potentials"}, "ground_state": {"method": "r²SCAN", "program": "dft", "energy_above_hull_meV_per_atom": 0, "magnetic_order": "none"}, "notes_on_the_results": {"notes": ["The mean ε₁ first rises through zero at 0.26 eV, but with an ε₂ of 128 that is too damped to count as a plasmon. The lowest zero that is sharp, or has little loss, is the plasmon at 11.09 eV.", "The mean ε₂ of the transitions between bands is already over 1 at 0.3 eV, the lowest energy that is looked at, so no onset is given. A clear window, in which it stays under 1 just above the plasmon, is looked for only where the plasmon lies under 5 eV.", "The absorption of a small sphere of it in water has no strong, clear peak between 0.5 and 5 eV, but rises to 71 μm² per μm³ by 5 eV. The sphere's plasmon needs ε₁ near −3.5 and a small ε₂."]}, "run_times": {"this_property": ["r²SCAN single point with independent-particle optics (20 atoms, 5×5×5 k-mesh, 423 bands, k·p interpolation between the k-points): 6.5 min on 4 vCPUs (Intel Xeon)."]}}